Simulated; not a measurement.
{"formula": "Sc5Al2Sb", "space_group": "I4/mcm", "property": "orbital make-up of the electronic states", "method": {"name": "r²SCAN, with Löwdin's projections of the states", "program": "our DFT code", "known_error": "In our tests on 61 crystals, our DFT code and VASP agreed within 0.05 eV on a centre and 1 point on a share nine times in ten, but another choice of orbitals often changes a share by 10 to 60% of itself, and typically moves a centre by 0.1 eV, or by 0.3 for an early metal's d and 0.7 for a metal's p."}, "notes": ["Our DFT code projects the states on free atoms' orbitals, made orthogonal by Löwdin's method, and our own script averages over energy, so counts and shares are approximate.", "A shell's centre is the mean energy of the middle 80% of its filled states, over all its element's atoms, and its marks are the means around their 10% and 90% points. Its count includes its share of the bonds, so a formally empty shell has one too.", "Energies are from the Fermi level, and states are counted down to −17 eV. A shell may have gaps between its marks, so its centre is a mean and needn't be a level. Weight in a distant band can pull a mark far out, and the centre too.", "Densities of states are of both spins, and are converged to about 5%, except beside narrow peaks and in dips. Those at the Fermi level are averaged over about 0.1 eV, so beside a steep edge they take in its tail.", "The rest of the states lies in shells that aren't named, such as most elements' outer s, or in no orbital, as between the atoms. Most metals' empty p shells aren't projected on, so their neighbours' counts and shares take in part of that weight.", "The d shell of Sc is wide enough to take in part of the neighbours' states, so its weight in the filled states and at the Fermi level can be too high.", "These states are calculated without spin–orbit coupling, which would split Sb 5p."], "values": {"filled_shells": {"Sc 3d": {"electrons_per_atom": 1.9, "centre_eV": -1.49, "lower_mark_eV": -4.3, "upper_mark_eV": -0.2}, "Al 3p": {"electrons_per_atom": 2.7, "centre_eV": -1.99, "lower_mark_eV": -4.7, "upper_mark_eV": -0.7}, "Sb 5s": {"electrons_per_atom": 1.6, "centre_eV": -10.26, "lower_mark_eV": -10.4, "upper_mark_eV": -8.1}, "Sb 5p": {"electrons_per_atom": 4.0, "centre_eV": -3.47, "lower_mark_eV": -4.7, "upper_mark_eV": -1.6}}, "states_at_the_fermi_level_per_eV_per_atom": 0.72, "mean_states_per_eV_per_atom_in_ranges_from_the_fermi_level": {"−1.5 to 0 eV": 0.78, "−0.3 to 0 eV": 0.64, "0 to 0.3 eV": 1.07, "0 to 1.5 eV": 0.97}, "shares_at_the_fermi_level_percent": {"Sc 3d": 83, "Al 3p": 7, "Sb 5p": 1, "the rest": 10}, "states_at_the_fermi_level_per_eV_per_atom_of_its_element": {"Sc 3d": 0.95, "Al 3p": 0.2, "Sb 5s": 0.011, "Sb 5p": 0.042}}, "structure": {"cell": {"a": 7.656, "c": 11.921}, "sites": [["Sc", "4c", 0, 0, 0], ["Sc", "16l", 0.1565, 0.6565, 0.1482], ["Al", "8h", 0.3617, 0.8617, 0], ["Sb", "4a", 0, 0, 0.25]], "relaxed_in": "r²SCAN", "starting_structure": "a calculated one from the Alexandria database"}, "ground_state": {"method": "r²SCAN", "program": "our DFT code", "energy_above_hull_meV_per_atom": 35, "magnetic_order": "none"}, "notes_on_the_results": {"notes": ["Within 1.5 eV of the Fermi level the density of states, per eV and atom and averaged over about 0.1 eV, is highest (1.36) at +0.35 eV. It stays above half of that from −0.03 to +1.08 eV. Within 1.5 eV of the Fermi level it is lowest (0.47) at −0.55 eV."]}, "run_times": {"this_property": ["Our DFT code, r²SCAN single point with density of states (16 atoms, 6×6×6 k-mesh, 11×11×11 k-mesh for the density of states): 29 s on 16 vCPUs (AMD EPYC)."]}}